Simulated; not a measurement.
{"material": "amorphous Mg₀.₆Si₀.₄O₁.₀₂N₀.₂₅ on 4H-SiC", "family": "amorphous insulators on GaN and silicon carbide", "design": {"channel": "4H-SiC", "host": "Mg", "guest": "Si", "share": 0.4, "nitrogen": 0.2}, "what": "band alignment of amorphous Mg₀.₆Si₀.₄O₁.₀₂N₀.₂₅ on 4H-SiC(0001)", "method": "The line-up is the mean of 10 stacks in r²SCAN, and the insulator's edges are the median of 6 vibrating cells in dielectric-dependent PBE0. All were quenched with the learned potential PET-MAD. The channel's edges are HSE06's, with spin–orbit coupling. The code is our DFT code, but for the channel's lattice and spin–orbit shift and the permittivity, which are VASP's. The interfaces are abrupt, with no interlayer. A stack has a gap if r²SCAN gives it over 0.3 eV at its one k-point. The others are averaged in, and the barriers are unsound if they are the majority. The optical permittivity is from r²SCAN in VASP.", "check_against_measurements": {"summary": "Barriers for holes were compared with 18 photoemission values from three groups, mostly of simple oxides on GaN. A change of insulator within one group's values was 0.63 eV off, against 1.03 eV for predicting no change, but among the metal oxides alone it was hardly better than predicting no change. Barriers for electrons failed the same check (1.6 eV off, no better than no change), and oxynitrides, the interface's own dipole and the other properties are unchecked.", "properties": {"barrier for holes": {"bar": "missed, with an error in a change of 0.63 eV, where 0.5 was allowed and predicting no change gives 1.03", "least_change_taken_as_resolved": "0.65 eV"}}, "failed": {"barrier for electrons": "an error in a change of 1.63 eV, against a bar of 0.50 and 1.60 for predicting no change"}}, "known_limit": "Against 12 measured cases on GaN and SiC, ten of this method's conduction edges were within about 0.8 eV, as often high as low. MgO's was about 3 eV too low, and that of an oxide of Al and Ti 1.5 eV too high. So a change in the barrier for electrons between insulators was no better than predicting none.", "caveats": ["By our own rule, a cell is partly crystallised if its cations' strongest Bragg peak is over half a perfect crystal's. Glassy ones have 0.15 to 0.4 of it, and some lie between.", "The hybrid's gaps of these glasses can miss those of real films by about 2 eV either way. Silica's is 9.9 eV against a measured 8.9 (Afanas'ev and Stesmans, 2000), and MgO's barriers on GaN are 2.3 eV for holes and 0.1 for electrons, against a measured 1.2 and 2.8 (Supardan and colleagues, 2019)."], "why_null": "On GaN, this method put the conduction edge about 3 eV too low for MgO, and 1.5 eV too high for an oxide of Al and Ti, so it gives no barrier for electrons for insulators like those.", "percent_of_stacks_with_a_gap": 100.0, "channel_gap_ev": 3.137, "values": {"electron_barrier_ev": null, "hole_barrier_ev": 1.325, "insulator_gap_ev": 5.77, "density_g_cm3": 2.769, "optical_permittivity": 2.806}, "standard_errors_of_sampling": {"electron_barrier_ev": null, "hole_barrier_ev": 0.121, "insulator_gap_ev": 0.114, "density_g_cm3": 0.019, "optical_permittivity": 0.011}, "partly_crystallised_but_counted_with_the_rest": {"stacks": "0 of 10", "cells_of_the_glass": "0 of 6"}, "definitions": "The barrier for holes is the channel's valence edge less the insulator's, and that for electrons is the insulator's conduction edge less the channel's. By our own rule, the glass's valence edge passes over one filled level for every 20 anions, which in oxides usually puts it 0.2 to 0.7 eV under the highest, and with nitrogen can put it further. Its conduction edge passes over up to as many empty levels that are spread over fewer than ten atoms.", "run_times": ["r²SCAN and HSE06 on the channel's crystal in our DFT code (8 atoms): 8 s on 16 vCPUs (Intel Xeon).", "melt, quench and vibrations of the glass with PET-MAD, 6 runs (125 atoms): 2,626 to 3,524 s each on 4 vCPUs (AMD EPYC).", "r²SCAN relaxation of the glass in our DFT code, 6 runs (125 atoms): 134 to 455 s each on 16 vCPUs (AMD EPYC, Intel Xeon).", "levels of the glass in our DFT code, once with HSE06 and twice with dielectric-dependent PBE0, 6 runs (125 atoms): 234 to 472 s each on 16 vCPUs (AMD EPYC, Intel Xeon).", "melt and quench of the insulator on the channel with PET-MAD, 10 runs (299 atoms): 787 to 2,146 s each on 16 vCPUs (AMD EPYC, Intel Xeon).", "r²SCAN relaxation of the stack in our DFT code, 10 runs (395 atoms): 208 to 486 s each on 16 vCPUs (Intel Xeon)."]}